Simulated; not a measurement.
{"formula": "NaLiCdBr4", "space_group": "Imma", "property": "barrier to an ion's migration", "of": {"ion": "Li", "charge": 1, "mechanism": "vacancy", "path": "the easiest"}, "method": {"name": "r²SCAN+rVV10 in a supercell, on paths from nudged elastic bands in the learned potential PET-MAD", "program": "The DFT code, with UPET 0.3.1 and ASE 3.30 for the paths", "known_error": "For vacancies of singly charged cations in eleven crystals in our tests, plain r²SCAN missed measured barriers by 0.1 eV on average, and at worst by 0.3 eV."}, "notes": ["The barrier is the least energy, above the lowest form of one isolated vacancy, at which the hops that were found join into an endless path. The energy to make the vacancy, its binding to other defects, and zero-point motion are left out.", "The supercell has 56 atoms and repeats every 11.5 Å, with the crystal's lattice held. The vacancy is made by removing Li⁺, against a uniform background charge, so no polaron goes with it.", "The potential's own figures, the hops' lengths, the neighbours at the saddle and the size corrections come from structures that the learned potential PET-MAD relaxed and DFT didn't. The potential was trained on r²SCAN, and has no notion of charge.", "Each energy has its own size correction, for the strain between the defect and its periodic copies, which the potential finds in a cell of 280 atoms.", "The search follows a limited number of forms and hops, and can miss a lower path.", "Fixed settings of the search for hops, unless a run says otherwise: BFGS relaxes the defect's forms to 0.015 eV/Å or for 150 steps, whichever comes first. Each hop is first relaxed halfway along, in up to 5 of the roomiest ways past the atoms in between. Only hops that may bear on a barrier, and a few more, get a band, by one of those ways. Another way gets one only if its middle lies below that band's top, so a lower way can be missed. A band starts with 5 to 9 images between its ends, and has springs of 1 eV/Å² and the improved tangent. FIRE moves it to 0.3 eV/Å or for 25 steps, and then, with its top image climbing and looser limits for the others, to 0.04 eV/Å or for 80 steps. A band that passes a resting place is split there. A top image that hasn't settled is then moved on its own, by BFGS. A hop is given up if its ends relax to other places, if over 0.12 eV/Å is left on its top image, or if an atom jumps over 2.2 Å between images. In a larger cell BFGS relaxes each form and saddle to 0.01 eV/Å or for 110 steps, with a saddle kept from moving along its unstable mode, or along its band if none is found. It counts as lost there if its fastest atom's distance to one of its 4 nearest neighbours changes by over 0.3 Å. Any band still running 120 minutes into the search is stopped, and so is any relaxation at 180 minutes.", "Fixed settings of the denser bands in PET-MAD: up to 12 hops that still have no saddle, and may decide the easiest path or the barrier that was asked for, get such bands from two starts, and keep the lower. Those have 7 to 35 images between their ends, whatever number the run has set, and springs of 5 eV/Å². FIRE moves them whole for up to 250 steps, and only then do their top images climb, by BFGS. They are given up 220 minutes into the search, and in this potential the search's other two limits on time are 180 minutes longer than usual.", "Fixed settings of DFT's correction of a hop: it takes up to 10 quasi-Newton steps, which start from the potential's force constants and move no atom over 0.2 Å. They end once the next is predicted to change the energy by under 0.02 eV, or 0.06 after the last that is allowed, and that change is added. A saddle whose first forces reach 0.15 eV/Å (rms) is also tested by a step off it, if any step is left.", "The remaining notes are on the crystal's structure and ground state.", "The gap of a halide in r²SCAN+rVV10 is typically 25 to 35% too narrow, by our tests."], "caution": "Some of these results are doubtful; see the notes after them.", "values": {"barrier_eV": 0.2, "path_crosses_the_crystal": "along a", "hops_calculated_in_DFT": [{"between": "the split vacancy and the split vacancy", "atoms_move_in_step": false, "atoms_move_by_Å": [2.37, 2.37], "saddle_above_the_lowest_form_eV": 0.2}], "energy_above_the_lowest_form_eV": {"the form that turned up along a path": 0.0, "the split vacancy": 0.14}, "neighbours_of_the_ion_that_moves_farthest": {"at_the_limiting_saddle": "3 Br at 2.45 to 2.49 Å", "nearest_other_atom_there": "Br at 3.21 Å", "nearest_Br_there_had_they_not_moved": "2.39 to 2.45 Å", "nearest_Br_when_it_is_on_its_lattice_site": "4 at 2.50 to 2.61 Å"}, "size_correction_in_the_barrier_eV": 0.04, "by_the_learned_potential_alone": {"barrier_eV": 0.18, "energies_along_the_limiting_hop_without_size_correction_eV": [0.09, 0.14, 0.13, 0.08, 0.04, 0.0, 0.04, 0.07, 0.12, 0.14, 0.09], "limiting_hop_bows_by_Å": 0.1}}, "structure": {"cell": {"a": 8.073, "b": 8.211, "c": 11.433}, "sites": [["Na", "4c", 0.25, 0.25, 0.25], ["Li", "4e", 0, 0.25, 0.6402], ["Cd", "4a", 0, 0, 0], ["Br", "8h", 0, 0.0029, 0.2382], ["Br", "8i", 0.2413, 0.25, 0.9965]], "relaxed_in": "r²SCAN+rVV10", "starting_structure": "a calculated one from the Alexandria database"}, "ground_state": {"method": "r²SCAN+rVV10", "program": "dft", "energy_above_hull_meV_per_atom": 22, "magnetic_order": "none"}, "notes_on_the_results": {"notes": ["As the potential relaxes it, without DFT, the vacancy can rest in several forms. The lowest turned up only along one of the paths, and is spread out, with 2 Li atoms off their sites in place of 3, whose sites span 8.07 Å. Another, which is 0.13 eV higher, is split, with one Li between two empty sites that lie 4.75 Å apart (that Li has 6 Br at 2.77 to 2.83 Å and 4 Cd at 4.00 to 4.05 Å). Another, which is 0.34 eV higher, is on a single site.", "For the lowest vacancy, the limiting saddle and the other form, DFT's energy is that of a structure which the potential relaxed and DFT didn't, since DFT's forces on it were already small.", "In the potential, and before any correction for the cell's size, the limiting hop has a resting place on the way, 0.14 eV below the saddle.", "On the potential's vacancy and saddle, r²SCAN+rVV10 found forces of 0.03 eV/Å (rms), for which the change from relaxing, under 0.02 eV, was only estimated.", "Of 6 candidate hops, the potential has a finished band for each. With no correction for the cell's size, it has the limiting hop's top at 0.14 eV. The lowest hops that this calculation left to the potential are one from the split vacancy to the plain vacancy, of 2.37 Å, with its top at 0.29 eV; one from the split vacancy to the split vacancy, in which 3 atoms move, but not in step, by 5.21, 2.38 and 2.37 Å, at 0.37 eV; another from the split vacancy to the split vacancy, in which 3 atoms move, but not in step, by 5.21, 2.38 and 2.37 Å, at 0.39 eV.", "Joining hops into one network in all three directions takes 0.43 eV, by a calculation that rests partly on structures which only the potential relaxed.", "To the potential this lattice is squeezed, with a mean pressure of 0.5 GPa, which can shift its own values.", "In the supercell the potential has 0.14 eV for the saddle that limits its own easiest path, and on the same structures, with no atom moved, a second potential, PET-OMat, has 0.17 eV."]}, "run_times": {"this_property": ["The learned potential PET-MAD, relaxations and nudged elastic bands for a vacancy's hops, then single points of the smaller cell in PET-OMat (55 atoms, at least 6 paths, minima and saddles relaxed again with 279 atoms): 2.1 min on 16 vCPUs (AMD EPYC).", "The learned potential PET-MAD, finite-difference Hessian to precondition DFT's steps, 3 runs (55 atoms): 48 to 50 s each on 4 vCPUs (AMD EPYC), summing to 2.5 min.", "r²SCAN+rVV10 single point, 3 runs (55 atoms, 1 k-point, charged cell): 26 s each on 4 vCPUs (Intel Xeon), summing to 78 s.", "Together these used 48 vCPU-minutes."]}}